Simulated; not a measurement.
{"material": "amorphous Si₇₆Sr₁₅Ti₉ oxynitride with 7% N", "family": "silicate, aluminate and oxynitride glasses", "design": {"Al": 0, "Mg": 0, "Sr": 15, "La": 0, "Y": 0, "Sc": 0, "Ta": 0, "Ti": 9, "nitrogen": 7}, "nominal_atomic_percent": {"Si": 27.27, "Sr": 5.38, "Ti": 3.23, "O": 59.64, "N": 4.49}, "method": "A learned potential (a NEP fitted to r²SCAN) cooled 16 melts of about 400 atoms from 3945 K at 7 K/ps in LAMMPS. Anions were kept from pairing in the melts, and any percentage of N in the name is of the anions. The densities and neighbours are the potential's, at 300 K, over the 16 that stayed amorphous. The mean coordination counts the anions around a cation, which lie within 2.1 Å of Si, 3.3 Å of Sr and 2.55 Å of Ti, or 0.1 Å more for nitrogen. The neighbours are counted in the same way. The rest are means over small cells, which the potential quenched faster. r²SCAN in the DFT code relaxed the atoms without spin, in a cell whose volume the potential had set, and HSE06 was run on the result. A gap lies between a cell's highest filled and lowest empty levels at Γ, so tail and defect states count. The formation energy is from the elements' crystals and O₂ and N₂ molecules, with no correction. The quench is many orders of magnitude faster than any real melt's, and the glass has no hydrogen or pores, so a deposited film may be denser or lighter. This composition may crystallise, unmix or lose nitrogen when it is really melted.", "check_against_measurements": {"summary": "This method's density was compared with 56 measurements on bulk silicate, aluminate and oxynitride glasses, of which 23 were new after the potential's last refit. It was 4% low on average and 11% low at worst, in the only glass with Ta, and a change between two glasses was off by 3.7% (root mean square). Only one glass had Ti, and every one with nitrogen also had Mg, Sr, Sc, Y or La. The number density is the same quantity over the known mean mass, so it has the same errors. No deposited film was compared, and nor was any gap, formation energy or coordination number.", "properties": {"density": {"bar": "met", "least_change_taken_as_resolved": "8%"}, "number density": {"bar": "met", "least_change_taken_as_resolved": "8%"}}}, "density_g_per_cm3": {"mean": 2.699, "standard_error": 0.011}, "atoms_per_nm3": {"mean": 67.478, "standard_error": 0.254}, "mean_coordination": {"mean": 4.471, "standard_error": 0.011}, "formation_energy_ev_per_atom": {"mean": -2.847, "standard_error": 0.016}, "r2scan_gap_ev": {"mean": 2.465, "standard_error": 0.19}, "hse06_gap_ev": {"mean": 3.65, "standard_error": 0.21}, "each_glass_density_g_per_cm3": [2.67, 2.67, 2.662, 2.703, 2.639, 2.725, 2.707, 2.677, 2.756, 2.679, 2.727, 2.792, 2.682, 2.74, 2.635, 2.718], "neighbours": {"Si": {"O": {"number": 3.651, "distance_angstrom": 1.633}, "N": {"number": 0.355, "distance_angstrom": 1.705}}, "Sr": {"O": {"number": 6.215, "distance_angstrom": 2.699}, "N": {"number": 0.515, "distance_angstrom": 2.772}}, "Ti": {"O": {"number": 4.068, "distance_angstrom": 1.905}, "N": {"number": 0.57, "distance_angstrom": 1.97}}}, "small_cells": {"asked": 6, "relaxed": 6, "with_hse06": 6, "whose_relaxation_ended_early": 0, "with_crystalline_order": 0}, "run_times": ["a learned potential's quench at 7 K/ps in LAMMPS, 4 melts to a run, 4 runs (399 to 401 atoms): 3,198 to 4,143 s each on 4 vCPUs (AMD EPYC).", "a learned potential's quench of 6 small cells in LAMMPS (81 atoms): 224 s on 4 vCPUs (AMD EPYC).", "r²SCAN relaxation, 6 runs (78 to 83 atoms): 26 to 60 s each on 16 vCPUs (AMD EPYC).", "r²SCAN single point, 6 runs (78 to 83 atoms): 7 to 14 s each on 16 vCPUs (AMD EPYC, Intel Xeon).", "HSE06 single point, 6 runs (78 to 83 atoms): 12 to 38 s each on 16 vCPUs (AMD EPYC, Intel Xeon)."]}